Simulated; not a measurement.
{"formula": "Dy2Te5O13", "space_group": "P-1", "property": "relaxed structure and formation energy", "method": {"name": "r²SCAN+rVV10", "program": "our DFT code", "known_error": "On layered crystals in our tests, it missed measured formation enthalpies by 0.08 eV per atom and volumes by 1.9% on average. Its competing phases and elements may have used any of our builds. Put on one zero, their energies agreed within 0.13 meV per atom in nine of ten, but about one magnetic run in fifty ended in another state."}, "notes": ["A learned potential took the relaxation's first steps, and DFT finished it. No distortion of lower symmetry was looked for, except any that an order of spins or orbitals brings, so the crystal may be unstable against one.", "The values with spin–orbit coupling rest on a further run, with no atom moved. All the others leave it out. In our tests on six compounds, our DFT code and VASP differed by 0.01 eV per atom on average in the coupling's effect on the formation energy.", "The hull is built from a list of measured and predicted phases of these elements, in the same method. Most of those were relaxed by a learned potential and then loosely by DFT, which in a few left the potential's cell as it was.", "A label such as Dy1 counts that element's sites, in the structure's order.", "Our list of phases has no other structure of this formula, so none was compared.", "Dy is calculated as trivalent, with its 4f electrons held in the core, so their moment and levels are left out. Its PAW file is pslibrary's, regenerated with an added f projector that was set by agreement with VASP.", "Holding 4f in the core leaves false steps in formation energy from one lanthanide to the next. In our tests against measurement, and relative to La₂O₃, the sesquioxides in plain r²SCAN are bound too weakly by 0.4 eV for each Pr, 0.25 for Nd and 0.1 for Sm, and too strongly by up to 0.1 for Tb to Er and 0.2 for Tm. Gd's and Lu's, with 4f in the valence, are 0.15 and 0.2 too weak on that scale. The steps are smaller in alloys. The energy above the hull mostly cancels these steps. A frozen 4f shell overstates the lanthanides' contraction. In our r²SCAN tests against measured cells, insulators' volumes were typically 2% too large with Pr or Nd and 1 to 2% too small with Dy to Tm, against 0.5% too large with Y, La or Lu.", "The gap in r²SCAN+rVV10 is usually too narrow, but the 4f levels that are left out, above all Pr's and Tb's, can really lie inside a wide gap, and make the real one narrower still.", "Its values with spin–orbit coupling are our DFT code's without it, plus the changes that VASP finds in r²SCAN, since our DFT code can't add it with our PAW files that hold 4f electrons in the core."], "values": {"formation_energy_eV_per_atom": -1.927, "energy_above_hull_meV_per_atom": 7, "band_gap_eV": 3.37, "gap_is_direct": false, "least_direct_gap_eV": 3.49, "density_g_per_cm3": 6.47, "volume_Å3_per_atom": 15.02, "magnetic_order_without_4f_moments": "none", "formation_energy_with_spin_orbit_eV_per_atom": -1.913, "band_gap_with_spin_orbit_eV": 3.34, "least_direct_gap_with_spin_orbit_eV": 3.44, "dimensions_of_bonding": 2, "is_polar": false, "nearest_neighbours_Å": {"Te–O": 1.86, "Dy–O": 2.2}, "neighbours": {"Dy1": "7 O (6 at 2.20 to 2.34 and 1 at 2.70 Å) [distorted DyO₇ pentagonal bipyramid]", "Dy2": "8 O at 2.28 to 2.58 Å", "Te1 and Te2": "3 O at 1.86 to 1.98 Å [TeO₃ trigonal pyramid]", "Te3": "3 O (2 at 1.88 and 1 at 1.92 Å) [TeO₃ trigonal pyramid]", "Te4": "4 O (3 at 1.89 to 1.94 and 1 at 2.41 Å) [TeO₃ trigonal pyramid]", "Te5": "4 O (2 at 1.87, 1 at 2.06 and 1 at 2.13 Å)", "O1, O2, O3 and O10": "1 Te at 1.86 to 1.89 Å and 1 Dy at 2.20 to 2.32 Å", "O4, O11 and O12": "2 Te at 1.92 to 2.13 Å (129 to 136° apart)", "O5, O9 and O13": "1 Te at 1.87 to 1.90 Å and 2 Dy (1 at 2.24 to 2.31 and 1 at 2.52 to 2.70 Å)", "O6 and O7": "1 Te at 1.87 Å and 2 Dy at 2.28 to 2.37 Å", "O8": "2 Te at 1.88 and 2.41 Å and 1 Dy at 2.32 Å"}, "shortest_distances_of_other_pairs_Å": {"Dy–Dy": 3.82}, "lowest_mixture_of_other_formulas": [{"formula": "Dy2Te4O11", "space_group": "C2/c", "share_of_atoms": 0.85, "formation_energy_eV_per_atom": -2.078, "structure_is_from": "the Materials Project"}, {"formula": "TeO2", "space_group": "P4_32_12", "share_of_atoms": 0.15, "formation_energy_eV_per_atom": -1.121, "structure_is_from": "the Materials Project"}], "energy_above_that_mixture_meV_per_atom": 7}, "measured": ["Measured at an unlisted temperature: a = 6.981 Å, b = 8.637 Å, c = 10.585 Å, α = 89.06°, β = 86.84° and γ = 75.11° (Zeitschrift für Naturforschung B 60, 720, 2005; COD 7222554). The relaxed volume is 2.5% smaller. In the measured cell, the relaxed fractional coordinates put every atom within 0.08 Å of its measured place.", "Measured: volume 15.40 Å³/atom (diffraction)."], "structure": {"cell": {"a": 6.933, "b": 8.575, "c": 10.477, "alpha": 88.89, "beta": 86.71, "gamma": 74.99}, "sites": [["Dy", "2i", 0.0034, 0.2652, 0.2636], ["Dy", "2i", 0.4474, 0.4721, 0.3205], ["Te", "2i", 0.1237, 0.3464, 0.6071], ["Te", "2i", 0.1556, 0.8056, 0.1354], ["Te", "2i", 0.2743, 0.3944, 0.9815], ["Te", "2i", 0.2916, 0.8811, 0.4708], ["Te", "2i", 0.4321, 0.9039, 0.8038], ["O", "2i", 0.0466, 0.3494, 0.063], ["O", "2i", 0.0595, 0.0175, 0.1915], ["O", "2i", 0.0609, 0.8195, 0.5319], ["O", "2i", 0.0624, 0.2686, 0.7805], ["O", "2i", 0.1217, 0.49, 0.3933], ["O", "2i", 0.2361, 0.4946, 0.6844], ["O", "2i", 0.3113, 0.7338, 0.7911], ["O", "2i", 0.3299, 0.7427, 0.2688], ["O", "2i", 0.3339, 0.2231, 0.2777], ["O", "2i", 0.3353, 0.514, 0.1149], ["O", "2i", 0.3412, 0.9835, 0.6252], ["O", "2i", 0.4606, 0.1928, 0.0175], ["O", "2i", 0.4649, 0.6733, 0.4963]], "relaxed_in": "r²SCAN+rVV10", "before_relaxation": {"source": "a measured one from the Crystallography Open Database", "space_group": "P-1", "cell": {"a": 6.981, "b": 8.637, "c": 10.585, "alpha": 89.06, "beta": 86.84, "gamma": 75.11}, "sites": [["Dy", "2i", 0.0032, 0.2626, 0.261], ["Dy", "2i", 0.4462, 0.4742, 0.321], ["Te", "2i", 0.1201, 0.3473, 0.612], ["Te", "2i", 0.1551, 0.8053, 0.1364], ["Te", "2i", 0.2777, 0.3908, 0.9851], ["Te", "2i", 0.2905, 0.8804, 0.4757], ["Te", "2i", 0.4346, 0.9037, 0.8025], ["O", "2i", 0.0502, 0.3482, 0.0629], ["O", "2i", 0.0605, 0.0175, 0.1844], ["O", "2i", 0.061, 0.8222, 0.5357], ["O", "2i", 0.0629, 0.2657, 0.7805], ["O", "2i", 0.1221, 0.4917, 0.3908], ["O", "2i", 0.2357, 0.4922, 0.6869], ["O", "2i", 0.3128, 0.7371, 0.7885], ["O", "2i", 0.328, 0.7443, 0.2679], ["O", "2i", 0.3328, 0.2213, 0.2775], ["O", "2i", 0.3375, 0.5111, 0.1163], ["O", "2i", 0.3441, 0.9835, 0.625], ["O", "2i", 0.4632, 0.1915, 0.0191], ["O", "2i", 0.4626, 0.6735, 0.4976]]}}, "notes_on_the_results": {"notes": ["Through its 7 O, Dy1 shares edges with 2 Dy and 1 Te, and corners with 5 Te. Through its 8 O, Dy2 shares edges with 3 Dy and 2 Te, and corners with 5 Te. Through its 3 to 4 O, each Te shares an edge with 0 to 1 Dy, and corners with 2 Dy and 1 to 2 Te (Te–O–Te 124 to 136°).", "The strongest bonds, judged by their lengths, form layers, and the shortest contact between those is Te–O at 2.75 Å.", "The formation energy is relative to hcp Dy (taken without spin, though weak 5d moments would lower that metal by about 20 meV per atom in r²SCAN with 4f frozen), trigonal Te and O₂ molecules.", "The relaxed crystal is itself among the listed phases, one from the Materials Project, and the Materials Project or the COD lists a sample in its space group.", "No moments survive from a start with parallel spins.", "The band gap is indirect, from the zone-boundary point k = (0.5, 0, 0) to the zone-boundary point k = (0, 0.5, 0.5). The least direct gap lies at a point near k = (0.48, 0.08, −0.05). Here k is in the reciprocal axes of the conventional cell.", "In VASP's r²SCAN, the gap with spin–orbit coupling is 3.36 eV, against 3.39 eV without it."]}, "run_times": {"relaxation_and_ground_state": ["The learned potential PET-OMat, first guess at the structure, which DFT may not use (40 atoms): 18 s on 4 vCPUs (AMD EPYC).", "Our DFT code, r²SCAN+rVV10 single point (40 atoms, 18 k-points, spin-polarised): 20 s on 16 vCPUs (AMD EPYC).", "Our DFT code, r²SCAN+rVV10 relaxation, 2 runs (40 atoms): 31 s (72 k-points, 2 steps) and 37 s (18 k-points, 11 steps) on 16 vCPUs (AMD EPYC).", "Our DFT code, r²SCAN+rVV10 single point with band energies, 3 runs (40 atoms, 18 k-points): from 16 s (bands at 15 k-points) to 32 s (bands at 74 k-points) on 16 vCPUs (AMD EPYC), summing to 74 s."]}}